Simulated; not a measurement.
{"formula": "BaAuF6", "space_group": "P-1", "property": "magnetic ground state among collinear orders", "method": {"name": "r²SCAN", "program": "dft", "known_error": "On insulators without a U in our tests, it told rightly whether a magnet has a net moment or is an antiferromagnet in 124 of 135, missed measured ordered moments by 0.4 μB on average, and gave an order to 9 of 22 that really have none. Its competing phases and elements may have used one too. Put on one zero, their energies agreed within 0.13 meV per atom in nine of ten, but about one magnetic run in fifty ended in another state."}, "notes": ["The moments are spins alone, and a site's is that within a sphere whose radius is about 0.4 of its atom's shortest bond.", "A label such as F3 counts that element's sites, in the structure's order.", "The values with spin–orbit coupling rest on a further run, with no atom moved and the spins started along c. All the others leave it out."], "caution": "Some of these results are doubtful; see the notes after them.", "structure": {"cell": {"a": 4.682, "b": 5.036, "c": 5.121, "alpha": 95.9, "beta": 98.36, "gamma": 98.04}, "sites": [["Ba", "1a", 0, 0, 0], ["Au", "1h", 0.5, 0.5, 0.5], ["F", "2i", 0.1544, 0.5599, 0.2688], ["F", "2i", 0.269, 0.1653, 0.5564], ["F", "2i", 0.4367, 0.7462, 0.851]], "relaxed_in": "r²SCAN", "starting_structure": "a calculated one from the Open Quantum Materials Database"}, "values": {"magnetic_order": "antiferromagnetic", "kind_of_order_is_decided_in_this_method": true, "net_moment_μB_per_formula_unit": 0.0, "site_moments_μB": {"Au": [0.4, -0.4], "F3": [0.21, -0.21]}, "with_spin_orbit": {"sizes_of_spin_moments_μB": {"Au": 0.39, "F": {"from": 0.02, "to": 0.2}}}, "without_it_on_the_same_k_points": {"sizes_of_spin_moments_μB": {"Au": 0.4, "F": {"from": 0.02, "to": 0.21}}}, "list_of_orders": [{"order": "the ground state's order (spins opposed in none of the Au–Au pairs at 4.68 Å, none at 5.04 Å and all at 5.12 Å)", "energy_meV_per_magnetic_atom": -4.9}, {"order": "spins opposed in none of the Au–Au pairs at 4.68 Å, all at 5.04 Å and none at 5.12 Å", "energy_meV_per_magnetic_atom": -4.9}, {"order": "spins opposed in all of the Au–Au pairs at 4.68 Å, all at 5.04 Å and none at 5.12 Å", "energy_meV_per_magnetic_atom": -4.4}, {"order": "spins opposed in all of the Au–Au pairs at 4.68 Å, none at 5.04 Å and all at 5.12 Å", "energy_meV_per_magnetic_atom": -4.4}, {"order": "parallel spins", "energy_meV_per_magnetic_atom": 0}]}, "ground_state": {"method": "r²SCAN", "program": "dft", "energy_above_hull_meV_per_atom": 22}, "notes_on_the_results": {"notes": ["By their coarse meshes of k-points, the list's energies can be several meV off.", "Spins are parallel out to 5.04 Å, and opposed in all of the Au–Au pairs at 5.12 Å and in none at 6.38 Å. The spins form alternating (001) layers, 5.0 Å apart.", "This is the lowest state found from nine collinear starts. The list's distances and energies, per Au, are from rougher runs with fewer k-points, on the structure relaxed from parallel spins. With the full k-points, and relaxed only where that promised a gain, this state lies 4.9 meV per Au below parallel spins. Relaxing this order promised next to no gain, so its structure is the one to which the parallel start relaxed. The list leaves out further states, from −0.5 up.", "Without a U, the gap in r²SCAN of a compound with moments on an open d shell can be several times too narrow."]}}